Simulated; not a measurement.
{"formula": "MgGaAlTeSe3", "space_group": "P1", "property": "Pockels effect", "method": {"name": "r²SCAN perturbation theory for χ⁽²⁾, the Raman tensors and the Born charges, and r²SCAN+rVV10 finite displacements for the vibrations at Γ, in a clamped cell at 0 K and at low optical frequency", "program": "The DFT code, with our own scripts for combining those by Veithen, Gonze and Ghosez's formula", "known_error": "In our tests on ten bulk crystals with gaps over 1.5 eV in r²SCAN, a main entry was typically 16% from the measured one and 0.6 to 1.3 times it, but three or four times off against films of AlN and GaN, and other entries were rougher."}, "notes": ["r is in Voigt's notation, with x along a and y in the plane of a and b. Symmetry gives the entries that aren't listed, and all change sign in the inverted crystal.", "Each largest value is over all polarisations of the light and directions of the field. The field's sense, which isn't given, is the one that makes r positive, and its parts' signs follow that.", "A field E changes the refractive index n by −n³rE/2.", "The electrons' and the ions' parts are given for the six largest entries only.", "The values leave out spin–orbit coupling.", "The remaining notes are on the crystal's structure and ground state.", "The gap in r²SCAN+rVV10 is typically 20 to 30% too narrow, by our tests."], "structure": {"cell": {"a": 5.798, "b": 5.914, "c": 6.777, "alpha": 114.26, "beta": 114.51, "gamma": 91.06}, "sites": [["Mg", "1a", 0, 0, 0], ["Ga", "1a", 0.5276, 0.4895, 0.0132], ["Al", "1a", 0.7862, 0.2624, 0.5235], ["Te", "1a", 0.4071, 0.8624, 0.2974], ["Se", "1a", 0.1528, 0.1306, 0.7461], ["Se", "1a", 0.6255, 0.5963, 0.7429], ["Se", "1a", 0.9007, 0.3941, 0.2786]], "relaxed_in": "r²SCAN+rVV10", "starting_structure": "a calculated one from the Open Quantum Materials Database"}, "values": {"largest_r_pm_per_V": 4.74, "largest_n3r_pm_per_V": 69.6, "largest_n3r_over_the_permittivity_along_the_field_pm_per_V": 7.97, "of_the_largest_r": {"light_polarised": "at θ = 51° from z and φ = 145° from x", "field": "at θ = 57° from z and φ = 136° from x", "electrons_part_pm_per_V": 3.75, "ions_part_pm_per_V": 0.99, "clamped_permittivity_along_the_field": 8.74, "vibrations_that_give_most": [{"frequency_cm-1": 81, "part_pm_per_V": 0.78, "kinetic_energy": "70% on Se and 16% on Te"}, {"frequency_cm-1": 131, "part_pm_per_V": 0.33, "kinetic_energy": "90% on Se"}, {"frequency_cm-1": 104, "part_pm_per_V": 0.29, "kinetic_energy": "40% on Te, 32% on Se and 18% on Ga"}]}, "r_pm_per_V": {"r41": 3.28, "r52": 3.2, "r63": 2.76, "r11": 1.14, "r53": 1.06, "r23": 0.81, "r31": 0.69, "r32": -0.66, "r43": -0.61, "r42": 0.44, "r33": 0.41, "r13": -0.4, "r22": -0.36, "r51": -0.35, "r21": -0.34, "r12": -0.2, "r61": -0.11, "r62": 0.03}, "electrons_parts_pm_per_V": {"r41": 2.76, "r52": 2.75, "r63": 2.87, "r11": 0.8, "r53": 0.69, "r23": 0.68}, "ions_parts_pm_per_V": {"r41": 0.52, "r52": 0.46, "r63": -0.11, "r11": 0.34, "r53": 0.36, "r23": 0.13}, "refractive_indices_for_light_polarised": {"at θ = 85° from z and φ = 52° from x": 2.401, "at θ = 74° from z and φ = −39° from x": 2.415, "at θ = 17° from z and φ = 158° from x": 2.466}}, "ground_state": {"method": "r²SCAN+rVV10", "program": "dft", "energy_above_hull_meV_per_atom": 37, "magnetic_order": "none"}, "notes_on_the_results": {"notes": ["The electrons' response keeps r²SCAN's own gap, which is about 2.5 eV on its k-mesh, though a mesh can miss the band edges. The cell is clamped, as above its acoustic resonances, so the part that a piezoelectric strain adds is left out.", "The product n³r is largest for about the same light and field as r.", "The ratio of n³r to the clamped permittivity along the field is largest for about the same light and field as r."]}, "run_times": {"this_property": ["r²SCAN DFPT Raman tensors and χ⁽²⁾ with their ground state (7 atoms, 4×4×4 k-mesh, 180-point k-mesh for the density and further k-points of its own for the field's response): 3.1 min on 16 vCPUs (AMD EPYC).", "r²SCAN+rVV10 finite-difference Γ-point phonons with their ground state (7 atoms, 100 k-points): 2.8 min on 16 vCPUs (Intel Xeon).", "r²SCAN DFPT permittivity and Born charges with their ground state (7 atoms, 100 k-points, further k-points of its own for the field's response): 23 s on 16 vCPUs (AMD EPYC).", "Together these used 1.7 vCPU-hours."]}}